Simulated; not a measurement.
{"material": "amorphous Si₈₉Al₁₁ oxynitride with 85% N", "nominal_atomic_percent": {"Al": 4.65, "N": 49.06, "O": 8.66, "Si": 37.63}, "how_its_cells_were_made": "The learned potential PET-MAD-S 1.6 cooled 6 melts of about 103 atoms (starting temperature 3700 to 4200 K) at 81 to 92 K/ps, with its pressure corrected to DFT's, to 45% of their starting temperature, and then to 300 K in a few ps. VASP, in r²SCAN+rVV10 without spin, then relaxed each glass's atoms and volume at 0 K. Springs kept the hot anions from pairing. So fast a quench leaves more disorder than a real glass has, and the composition may really crystallise or unmix.", "cell": "Number 5 of 6. One cell's values scatter about the glass's.", "atoms_in_the_cell": {"Al": 5, "N": 51, "O": 9, "Si": 39}, "structure": {"method": "A learned potential's quench, last relaxed in r²SCAN+rVV10 by our DFT code.", "cubic_cell_side_angstrom": 10.489, "positions_angstrom": {"Al": [[0.01, 1.9, 6.01], [4.92, 2.46, 2.05], [6.77, 8.45, 7.82], [0.05, 3.88, 3.38], [4.05, 10.3, 3.3]], "N": [[10.47, 1.92, 4.06], [3.04, 8.79, 9.79], [7.04, 7.12, 0.09], [4.27, 6.26, 9.55], [9.74, 6.2, 6.78], [3.59, 3.24, 0.63], [1.67, 6.56, 9.02], [1.86, 5.24, 6.54], [7.89, 1.09, 3.2], [10.37, 4.44, 8.64], [7.32, 6.72, 5.34], [2.75, 3.89, 8.89], [5.27, 0.68, 2.37], [2.69, 9.14, 2.48], [9.65, 1.05, 1.08], [1.68, 1.01, 10.0], [7.09, 3.6, 4.47], [4.94, 5.29, 5.73], [6.62, 8.84, 3.34], [10.1, 10.47, 6.17], [1.58, 4.65, 2.52], [7.37, 9.99, 0.88], [3.11, 1.06, 4.2], [10.15, 6.22, 0.43], [1.53, 9.17, 5.26], [8.53, 8.51, 7.39], [0.82, 9.47, 8.16], [10.33, 5.46, 4.22], [1.68, 1.39, 6.82], [0.74, 7.49, 2.87], [4.04, 1.5, 8.78], [6.43, 6.66, 7.96], [8.38, 6.73, 2.56], [3.54, 7.47, 6.97], [7.54, 2.1, 9.77], [9.46, 8.05, 4.77], [8.33, 4.67, 0.16], [2.53, 6.79, 1.18], [4.51, 3.49, 3.58], [7.51, 4.47, 7.09], [2.81, 6.65, 4.26], [5.81, 9.28, 9.19], [6.56, 3.15, 1.68], [9.83, 3.69, 6.15], [10.4, 9.98, 3.13], [1.68, 1.93, 2.03], [0.66, 3.42, 0.37], [8.82, 0.28, 8.83], [0.69, 8.85, 0.41], [5.81, 4.42, 9.8], [3.79, 10.22, 7.13]], "O": [[4.99, 8.43, 1.15], [4.15, 2.53, 6.23], [5.93, 8.91, 6.39], [4.04, 8.97, 4.65], [9.06, 3.45, 2.58], [6.25, 0.84, 7.66], [8.23, 1.94, 6.71], [5.89, 5.97, 3.28], [2.02, 3.18, 4.61]], "Si": [[6.03, 6.13, 9.49], [0.28, 5.25, 5.79], [9.61, 9.72, 7.75], [6.43, 5.8, 6.54], [1.58, 9.75, 9.68], [7.05, 3.53, 0.11], [0.61, 1.74, 0.66], [4.37, 8.86, 6.28], [9.53, 0.95, 2.85], [1.39, 10.18, 6.69], [7.62, 2.84, 2.96], [3.61, 2.64, 4.7], [6.96, 7.24, 3.63], [3.2, 7.35, 8.73], [2.03, 3.53, 1.44], [9.17, 4.79, 7.49], [8.01, 3.37, 5.89], [4.09, 4.55, 9.84], [8.71, 7.39, 6.13], [10.37, 9.43, 4.79], [10.01, 4.58, 10.31], [0.89, 9.01, 2.11], [3.32, 6.06, 5.88], [2.88, 2.28, 9.66], [8.33, 0.65, 0.0], [1.98, 6.23, 2.75], [6.35, 8.74, 0.25], [3.35, 1.43, 7.13], [1.54, 5.0, 8.27], [7.65, 1.4, 8.18], [5.6, 4.64, 4.2], [5.01, 0.09, 8.44], [1.08, 7.07, 0.1], [3.41, 8.25, 0.98], [9.76, 6.89, 3.54], [8.4, 6.3, 0.89], [2.55, 8.34, 4.17], [1.67, 1.77, 3.7], [6.77, 10.32, 2.57]]}}, "density": {"method": "The volume that VASP's r²SCAN+rVV10 gave after the learned potential's quench.", "known_error": "It was 4% from the measured density (root mean square) in 45 oxide glasses and dense films.", "g_per_cm3": 3.01}, "thermal_conductivity": {"method": "Calculated by the harmonic theory of Allen and Feldman, in r²SCAN+rVV10 without spin, by our plane-wave PAW DFT code. That relaxed the cell's atoms again at its volume, to 0.003 eV/Å, and found its force constants by perturbation theory, at 500 eV and Γ. They were interpolated to 4×4×4 wavevectors, with the long-ranged forces of the Born charges. A mode's diffusivity sums its couplings to the others by the heat flux, and we gave that sum's delta function a Gaussian's standard deviation of 1.8 meV, which is four spacings of the lower half of the modes. The modes have Bose–Einstein statistics, and the structure is frozen at every temperature. Anharmonicity, the long free paths of sound waves, any electrons' heat and a film's interfaces are left out.", "known_error": "It usually reads low, and it failed its check on films. For about 55 bulk oxide glasses at room temperature, it gave a median 0.8 of the measured value, and 0.65 to 1.1 for eight in ten. About a quarter of those were measured as diffusivities, which we multiplied by our own heat capacities. For 19 oxide and nitride films the median was 0.8 too, but that range was 0.5 to 1.6, and it predicted the changes between one laboratory's films no better than assuming none. In–Zn and In–Ga–Zn oxides read 0.45 to 0.75, and no oxide of Hf or Zr could be checked. Other temperatures are nearly unchecked, and the cold values can be much lower still, as Si₃N₄'s was at 100 K.", "cautions": ["Some of these results are doubtful; see the notes after them."], "at_300_k_w_per_m_k": 1.39, "along_x_y_and_z_at_300_k_w_per_m_k": [1.41, 1.38, 1.39], "by_temperature_w_per_m_k": {"100 K": 0.497, "150 K": 0.816, "200 K": 1.06, "250 K": 1.25, "300 K": 1.39, "400 K": 1.59, "500 K": 1.7, "600 K": 1.78}, "notes_on_the_results": {"cautions": ["In this cell, halving or doubling the Gaussian changes the value at 100 K by 16%."]}}, "dielectric_response": {"method": "Perturbation theory in r²SCAN+rVV10 by our DFT code, on a shifted 2×2×2 mesh, with the ions' part from the harmonic modes at Γ. One soft mode can dominate that part in a cell.", "known_error": "These weren't themselves checked against measurements. In 356 oxide cells both constants were a median 2% above those of a method in VASP, whose static constant erred by about 25% against measured oxides. That one was 1.6 to 1.8 times too high for five of nine films with much La or Zr, and only 0.4 to 0.6 of the four highest measured constants, those of Nb₂O₅, SrTa₂O₆, LaLuO₃ and a bismuth borate.", "electronic_dielectric_constant": 3.89, "static_dielectric_constant": 8.31, "mean_born_charges_e": {"Al": 2.86, "N": -2.41, "O": -2.0, "Si": 3.25}}, "run_times": ["r²SCAN+rVV10 relaxation, perturbation theory with a field and Allen–Feldman sums in our DFT code (104 atoms): 373 s on 16 vCPUs (AMD EPYC)."]}